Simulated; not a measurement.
{"formula": "La2CrO6", "space_group": "C2/c", "property": "Seebeck coefficient against doping and temperature", "of": {"carriers": "electrons"}, "method": {"name": "Boltzmann equation at a constant relaxation time, on HSE06's bands with spin–orbit coupling, as our own script fitted them to its levels and r²SCAN's", "program": "The DFT code and BoltzTraP2 26.3.1", "known_error": "In our only tests with gaps over 1 eV in r²SCAN, on three oxides and TiCoSb, whose gaps reach 2.2 eV, it fell short of all 14 measured coefficients, typically by a third. Our checks add no k-points between the lines that a note describes, so a value can occasionally be off by several times what they show, above all where many bands cross near an edge, as in a supercell."}, "notes": ["Each mass is that of one parabolic band with as many electrons and the same conductivity or Seebeck coefficient.", "The values without an axis are for grains of all orientations side by side. In so low a symmetry the axes are the conductivity's principal ones, which are found anew at each doping and temperature.", "While one sign of carrier conducts, the coefficient depends on how the relaxation time changes with energy, and not on its length. The second set of values has scattering in proportion to the density of states, which in doped crystals missed measurements by more, nearly always falling short, and sometimes had the wrong sign.", "Doping only moves the Fermi level in the static crystal's bands, which is crude at 10²¹ per cm³. Phonon drag and polarons are left out, and whether the crystal can be so doped or so heated isn't calculated.", "The remaining notes are on the crystal's structure and ground state.", "The gap in r²SCAN is typically 20 to 30% too narrow, by our tests."], "caution": "Some of these results are doubtful; see the notes after them.", "structure": {"cell": {"a": 14.443, "b": 4.403, "c": 8.447, "beta": 107.29}, "sites": [["La", "8f", 0.1697, 0.0077, 0.0847], ["Cr", "4e", 0, 0.4581, 0.25], ["O", "8f", 0.0013, 0.2368, 0.4074], ["O", "8f", 0.0978, 0.3329, 0.7976], ["O", "8f", 0.2437, 0.4791, 0.622]], "relaxed_in": "r²SCAN", "starting_structure": "a measured one from the Crystallography Open Database"}, "values": {"net_doping_per_cm3": [1e+18, 1e+19, 1e+20, 1e+21], "seebeck_coefficient_microvolt_per_K": {"300 K": [-739, -540, -345, -168], "600 K": [-841, -643, -445, -251], "900 K": [-877, -679, -481, -283]}, "seebeck_coefficient_with_scattering_by_density_of_states_microvolt_per_K": {"300 K": [-666, -468, -272, -86], "600 K": [-787, -589, -392, -202], "900 K": [-858, -659, -461, -269]}, "seebeck_coefficient_by_axis_microvolt_per_K": {"best conducting": {"300 K": [-732, -534, -338, -160], "600 K": [-840, -641, -443, -250], "900 K": [-882, -683, -485, -288]}, "second": {"300 K": [-766, -567, -372, null], "600 K": [-848, -650, null, null], "900 K": [-869, -670, -472, -272]}, "third": {"300 K": [-738, -540, -346, -177], "600 K": [-834, -636, -438, -242], "900 K": [-859, -660, -462, -262]}}, "conductivity_over_relaxation_time_1e18_per_ohm_m_s": {"300 K": [0.0051, 0.051, 0.5, 4.0], "600 K": [0.0026, 0.026, 0.26, 2.4], "900 K": [0.0019, 0.019, 0.19, 1.8]}, "conductivity_over_relaxation_time_by_axis_1e18_per_ohm_m_s": {"best conducting": {"300 K": [0.011, 0.11, 1.1, 8.7], "600 K": [0.0056, 0.056, 0.55, 5.1], "900 K": [0.0041, 0.041, 0.41, 3.9]}, "second": {"300 K": [0.0029, 0.029, 0.29, null], "600 K": [0.0017, 0.017, null, null], "900 K": [0.0013, 0.013, 0.13, 1.2]}, "third": {"300 K": [0.001, 0.01, 0.1, 0.81], "600 K": [0.00053, 0.0053, 0.052, 0.48], "900 K": [0.00037, 0.0037, 0.036, 0.35]}}, "fermi_level_above_the_conduction_band_bottom_eV": {"300 K": [-0.16, -0.1, -0.04, 0.03], "600 K": [-0.4, -0.28, -0.16, -0.04], "900 K": [-0.65, -0.47, -0.29, -0.11]}, "conductivity_mass_in_electron_masses": {"300 K": [5.5, 5.5, 5.7, 7.1], "600 K": [11, 11, 11, 12], "900 K": [15, 15, 15, 15]}, "seebeck_mass_in_electron_masses": {"300 K": [6.7, 6.7, 6.7, 7.3], "600 K": [7.4, 7.4, 7.4, 7.4], "900 K": [6.5, 6.5, 6.5, 6.4]}, "highest_power_factor_over_relaxation_time_1e10_W_per_m_K2_s": {"300 K": 11, "600 K": 15, "900 K": 15}, "doping_at_that_power_factor_per_cm3": {"300 K": 1e+21, "600 K": 1e+21, "900 K": 1e+21}, "seebeck_coefficient_at_that_power_factor_microvolt_per_K": {"300 K": -168, "600 K": -251, "900 K": -283}, "gap_of_these_bands_eV": 3.29}, "ground_state": {"method": "r²SCAN", "program": "dft", "energy_above_hull_meV_per_atom": 0, "magnetic_order": "none"}, "notes_on_the_results": {"notes": ["The electrons are so heavy that they may hop rather than move in bands, which the calculation assumes.", "The bands are r²SCAN's, corrected by a fit to HSE06's own levels at 37 k-points. Near the edges the fit misses a point that is left out of it by about 3 meV, on average.", "The bands have a gap of 3.29 eV, against a gap of 2.26 eV in r²SCAN with spin–orbit coupling. HSE06 places f bands only roughly, so these results would be unreliable if the narrow f bands of La lay near a band edge, which this calculation doesn't tell.", "Within 0.3 eV of their bottom, the conduction bands have minima at the zone-boundary point k = (1, 0, 0) (one valley), at a point near k = (0, 0.38, 0) (2 valleys, 0.07 eV higher), at a point near k = (0.45, 0, −0.19) (2 valleys, 0.07 eV higher), at the zone-boundary point k = (0.5, 0.5, 0) (one valley, 0.10 eV higher) and further off at other points. Here k is in the reciprocal axes of the conventional cell. Valleys with a barrier of under 15 meV between them count as one. Where two bands cross, the interpolation can make the crossing look like a valley.", "The sums count the calculated bands' states within 1.2 eV of the band edges, with BoltzTraP2's limit on the Fermi function's argument (fd._FD_XMAX) set to 60. For the second set, our script finds the mean squared velocity at each energy in bins of 0.005 meV, on up to eight randomly shifted k-meshes.", "BoltzTraP2 interpolated the bands from 2,104 k-points that symmetry leaves distinct, and misses further points near the edges by about 1 meV. The crystal's lattice planes lie up to 8.1 Å apart, so each k-point near a band edge was put on a line of 16 across the zone, at right angles to those planes. As a check, the sums were repeated with lines of half as many, and with a Fourier series that is smoother from one line to the next, each time with other random shifts. That changes the given tables of Seebeck coefficients and conductivities by 5% or less, with a coefficient's size taken as at least 86 μV/K and at most 500. Any that it changes by over 5%, or doesn't give, is null, as is an axis's coefficient wherever its conductivity is. So is any mass or power factor that rests on one, or itself changes by over 10%, or whose best doping isn't settled.", "The highest power factor is sought among the dopings of 10¹⁷ to 10²¹ per cm³ that give the coefficient the carriers' own sign, and leave the Fermi level within 0.5 eV of the gap. At 300, 600 and 900 K it is still rising at one of those limits."]}, "run_times": {"this_property": ["r²SCAN+SOC single point with band energies, 24 runs (18 atoms, 36 k-points): from 12 s (bands at 7 k-points) to 5.1 min (bands at 100 k-points) on 16 vCPUs, summing to 37 min.", "Gaussian-process model of a hybrid's correction to the bands, 3 runs: 2 to 3 s each on 4 vCPUs (AMD EPYC), summing to 7 s.", "HSE06+SOC single point with band energies, 2 runs (18 atoms, 16 k-points, light settings): 2.9 min (bands at 12 k-points) and 3.1 min (bands at 18 k-points) on 16 vCPUs (AMD EPYC).", "BoltzTraP2, band interpolation and Boltzmann transport, 3 runs (18 atoms, 15 bands): from 22 s (1,064 irreducible k-points) to 47 s (2,104 irreducible k-points) on 4 vCPUs (AMD EPYC), summing to 1.8 min.", "BoltzTraP2, band interpolation and search for valleys (18 atoms, 15 bands, 208 irreducible k-points): 3 s on 4 vCPUs (AMD EPYC).", "Together these used 12 vCPU-hours."]}}